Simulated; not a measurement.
{"formula": "BaSnGe3O9", "space_group": "P-6c2", "property": "Bader charges", "method": {"name": "r²SCAN, with Bader's analysis of the density", "program": "our DFT code", "known_error": "In our tests on over 100 crystals, our DFT code's and VASP's mean charges of an element differed by 0.01 e in the median, and by about 0.3 e at most, in perchlorates, where our DFT code's match a calculation with all the electrons."}, "notes": ["A Bader charge is not an oxidation state: in a salt it's usually smaller, and in an alloy it also counts how the atoms share the space.", "Our own script averages the atoms' charges, and gives any maximum of the density on a bond between two like atoms of a non-metal or metalloid to those atoms.", "The values leave out spin–orbit coupling.", "The remaining notes are on the crystal's structure and ground state.", "The gap in r²SCAN is typically 20 to 30% too narrow, by our tests."], "structure": {"cell": {"a": 6.927, "c": 10.302}, "sites": [["Ba", "2a", 0, 0, 0], ["Sn", "2c", "1/3", "2/3", 0], ["Ge", "6k", 0.4453, 0.0389, 0.25], ["O", "6k", 0.3979, 0.268, 0.25], ["O", "12l", 0.0989, 0.4092, 0.1091]], "relaxed_in": "r²SCAN", "starting_structure": "a measured one from the Crystallography Open Database"}, "values": {"mean_charges_e": {"Ba": 1.72, "Sn": 2.67, "Ge": 2.5, "O": -1.32}, "mean_basin_volumes_Å3": {"Ba": 27.2, "Sn": 9.6, "Ge": 8.0, "O": 16.4}}, "ground_state": {"method": "r²SCAN", "program": "our DFT code", "energy_above_hull_meV_per_atom": 7, "magnetic_order": "none"}, "notes_on_the_results": {"notes": ["The basins leave out 3% of the cell, where the density is under 0.001 electrons per bohr³."]}, "run_times": {"this_property": ["Our DFT code, r²SCAN single point with Bader charges (28 atoms, 144 k-points): 46 s on 4 vCPUs (AMD EPYC)."]}}